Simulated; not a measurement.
{"step": "WBr5* → WBr4* + Br*", "covered_by": "CH3*, 6 in the cell, or 4.8 a nm²", "face": "tetragonal WSi₂(112)", "about": "Part of a network of reactions for the thermal atomic layer deposition of WSi2 on itself. The slab was cut from the crystal at rev-vdW-DF2's lattice (a = 3.226, c = 7.858 Å), and is 8.4 Å thick, with its lowest 57% of atoms held and Si outermost. In rev-vdW-DF2 it had the lowest surface energy of 19 endings of 9 low-index faces that aren't polar, each in its smallest cell, at chemical potentials midway between those of the film's equilibria with its two neighbouring solids. In rev-vdW-DF2's tests of this slab with Cl, CO and an adatom, a finer k-mesh than the energies' moved an energy of adsorption by up to 0.005 eV (0.3%), a wider cell (where the site was the same) by 0.04 eV (2.4%), and more held layers by 0.09 eV (5.5%), where the percentages are of those energies' mean size. Its outer atoms shift off their symmetric places, in patterns that lie within 0.02 eV a cell of one another. The film is taken to be this form of the crystal, though it may grow in another, or be amorphous.", "method": "Plane-wave PAW DFT in our DFT code. rev-vdW-DF2 made the structures and vibrations, from starts that learned potentials proposed, and r²SCAN+rVV10, optB88-vdW and RPBE are single points on those structures. optB88-vdW is close kin to rev-vdW-DF2, so their agreement shows little. RPBE has no dispersion, so it binds large fragments too weakly, to the slab and to each other. A star marks what is adsorbed. Energies are electronic, with no zero-point energy unless they say so. PET-MAD ran with D3 dispersion. The slab is W24Si60, with its lowest 48 atoms held, in a cell of 1.24 nm² by 25 Å, with a dipole correction. Its k-mesh is 2×2 shifted for structures and 3×3 for energies, which are extrapolated from a Gaussian smearing of 0.2 eV. Each energy had a search for lower electronic states. rev-vdW-DF2's also tested for a magnet, and the other methods have spin only where it found one. In a bond or a structure the slab's atoms are marked (s) and the layer's (l), and z is from the slab's highest atom under the layer alone. Atoms count as bonded within 1.22 times the sum of their covalent radii plus 0.1 Å, and hollows of different stacking aren't told apart. Wavenumbers are with the slab held still, so by the reduced mass the stretch of a bond to one of its atoms is too low, by up to about half where that atom is much the lighter. The layer is held still too, so the stretch of a heavy atom's bond to one of its light atoms can be several times too low. The layer's copies are spectators, and whatever the equation names is added to them. Every structure has that same count, which stay whole on the slab but are arranged anew, and its energy is taken against the layer alone, as its own search arranged it, which needn't be the lowest way. What is added can squeeze the spectators into the rest of a small cell, which can cost more than on a wide face at this coverage. Only a metal atom that is added, bare or in a complex, may bond to spectators, and not if one of its ligands is their like. Any other bond to one counts as another species, and so as another step. Whether such a layer would form, or last at a process's temperature, isn't tested here. Each reactant and product is at its lowest found, in a cell of its own with the whole layer. But WBr5* was sought by landing the free molecule, so a lower form may lie behind a barrier. A path may pass through such a form, and the values still count from the given one.", "the_layer_alone_in_rev-vdW-DF2": {"copies_by_their_bonds": {"C to 1 Si": 6}}, "search": "The learned potential PET-MAD began 18 scans and 40 guesses with the bonds half made, tried tops in 112 further arrangements of the spectators, and refined the lowest. DFT tried 3 of its lowest paths, and a lower one may exist. Moves between sites, of the spectators too, are taken to be faster than the step.", "known_errors": ["Against 15 barriers of small molecules on Ru, Rh, Ir and NiAl, derived from measurements (three are those of functionals that match molecular beams, one of them RPBE), the mean absolute error was 0.41 eV (46% of the mean size) in rev-vdW-DF2, 0.50 (55%) in r²SCAN+rVV10, 0.35 (39%) in optB88-vdW and 0.16 (18%) in RPBE. On average rev-vdW-DF2 put the 7 from the gas 0.56 eV (77%) too low, the 5 splittings on the surface 0.29 eV (31%) too low and the 3 recombinations 0.28 eV (22%) too high. In rev-vdW-DF2, 29 differences between them of over 0.2 eV (0.87 on average) were 58% off, and 86% had the right sign. So rev-vdW-DF2 missed our pass mark (0.2 eV and 25%, with differences under 50% off and 85% right in sign). RPBE met it. Trends between faces are barely tested. No measured case had a halogen, a precursor or a large ligand, or was on Mo or a silicide.", "In all 26 whole reactions that were checked against tabulated enthalpies (of metal halides, carbonyls and RuO₄), all four methods put the way from the gaseous precursor to the film too far uphill, by a mean 1.6 to 1.9 eV a molecule (47% to 57% of the mean size). Their spread doesn't show this error, and how it's shared among the steps is unknown.", "That check is of clean faces. Among spectators only two values were checked, water's binding among O on Ru and CO's barrier to burning among O on Rh (with 0.44 of a layer, against the measured 0.5), and the mean absolute error was 0.18 eV (20% of the mean size) in rev-vdW-DF2, 0.33 (37%) in r²SCAN+rVV10, 0.18 (21%) in optB88-vdW and 0.27 (30%) in RPBE. These are too few for a pass.", "A lower arrangement may exist. A fragment that is no step's reactant has seldom had such a start.", "Of 161 random states and tops on covered faces, a search twice as long from another seed found one lower by over 0.1 eV for 29 (18%), by 1.12 eV at most, and only a higher one for 25. It found one for 1 of the 2 that had none.", "In 14 random cases with no spin in the narrower cells, VASP's r²SCAN+rVV10 gave the saddles' heights over their two ends within 0.008 eV of this program's on average (1.0% of their mean size), and 0.04 eV at worst."], "outcome": "The top is a saddle that was converged on DFT's forces, with a negative curvature along its mode. DFT relaxations from its two sides gave the structures before and after it. Those could stop at 0.05 eV/Å, so either may be a shelf and no true minimum.", "top_above_the_reactants_eV": {"covered": {"rev-vdW-DF2": 0.32, "r²SCAN+rVV10": 0.36, "optB88-vdW": 0.22, "RPBE": 0.29, "range": "0.14 eV, 47% of their mean size (0.14 eV without RPBE)"}, "clean": {"rev-vdW-DF2": 0.11, "r²SCAN+rVV10": 0.09, "optB88-vdW": 0.09, "RPBE": -0.02}}, "top_above_the_free_molecule_eV": {"covered": {"rev-vdW-DF2": -0.43, "r²SCAN+rVV10": -0.69, "optB88-vdW": -0.55, "RPBE": 2.79, "range": "3.48 eV, 312% of their mean size (0.26 eV without RPBE)", "signs": "differ, but only by RPBE's"}, "clean": {"rev-vdW-DF2": -3.3, "r²SCAN+rVV10": -3.66, "optB88-vdW": -3.29, "RPBE": -1.77}}, "rise_of_the_top_from_the_clean_face_eV": {"rev-vdW-DF2": 2.87, "r²SCAN+rVV10": 2.97, "optB88-vdW": 2.74, "RPBE": 4.56, "range": "1.82 eV, 55% of their mean size (0.23 eV without RPBE)", "signs": "agree"}, "rates": {"about": "By transition-state theory, at kT/h over the highest in free energy of the top and the two sides, with no tunnelling, diffusion or count of equivalent paths. Where two fragments meet, a constant is per site, and is to be multiplied by both coverages. The adsorbate's atoms vibrate harmonically on a rigid slab, with imaginary modes and those under 50 cm⁻¹ raised to that, which understates the entropy of what is loosely bound. They leave out the layer's own vibrations and the entropy of its arrangements. The products apart have no energy here, so no rise to them is counted.", "°C": [200, 300, 400], "forward": {"rev-vdW-DF2_zero_point_change_to_the_top_eV": -0.01, "rev-vdW-DF2_prefactor_over_the_top_at_300_°C_per_s": "4.8e+12", "log10_rate_constant_per_s": {"rev-vdW-DF2": [9.3, 9.9, 10.4], "r²SCAN+rVV10": [8.9, 9.6, 10.1], "optB88-vdW": [10.5, 10.9, 11.2], "RPBE": [9.7, 10.2, 10.6], "range": [1.6, 1.3, 1.1], "range_without_RPBE": [1.6, 1.3, 1.1]}}, "from_the_gas": {"about": "Of an ideal gas that is trapped at every collision, and then either leaves or takes this step, on 15 sites a nm². It assumes a free way to where the path begins, which may be a ready hole in the layer, so the real chance may be orders of magnitude lower.", "collisions_per_site_and_s_at_10_Pa": [3300.0, 3000.0, 2800.0], "log10_chance_per_collision_if_the_way_in_is_free": {"rev-vdW-DF2": [-2.5, -3.1, -3.4], "r²SCAN+rVV10": [-0.2, -0.8, -1.5], "optB88-vdW": [-1.2, -2.0, -2.5], "RPBE": [-36.8, -31.4, -27.6], "range": [36.6, 30.6, 26.1], "range_without_RPBE": [2.3, 2.3, 1.9]}}}, "in_rev-vdW-DF2": {"apart": {"WBr5*": "W to 2 Si and 1 W; Br to 1 Si and 1 W (×2); Br to 1 Si"}, "along_the_path": {"before": {"eV_against_the_top_on_the_structures_mesh": -0.3, "parting_W1–Br4_Å": 2.62, "bonded": "W to 2 Si and 1 W; Br to 1 Si and 1 W (×2); Br to 1 Si"}, "top": {"eV_against_the_top_on_the_structures_mesh": 0.0, "parting_W1–Br4_Å": 3.0, "bonded": "W to 2 Si and 1 W; Br to 1 Si and 1 W; Br to 1 Si; Br to 1 W"}, "after": {"eV_against_the_top_on_the_structures_mesh": -0.59, "parting_W1–Br4_Å": 4.22, "bonded": "W to 2 Si and 1 W; Br to 1 Si and 1 W (×2); Br to 1 Si"}}, "at_the_top": {"bonds_to_the_slab_Å": {"W1–Si(s)": [2.44, 2.49], "W1–W(s)": [3.24], "Br2–W(s)": [2.69], "Br2–Si(s)": [2.84], "Br3–Si(s)": [2.55], "Br4–W(s)": [2.79]}, "own_bonds_Å": {"W1–Br2": 2.54, "W1–Br3": 2.66, "W1–Br4": 3.0, "W1–Br5": 2.54, "W1–Br6": 2.55}, "bader_charge_e": -1.29, "bader_charges_e": {"W1": 1.05, "Br2": -0.44, "Br3": -0.45, "Br4": -0.47, "Br5": -0.5, "Br6": -0.47}, "work_function_eV": {"the_layer_alone": 4.12, "with_it": 4.95}, "moment_of_the_cell_μB": 0.81, "wavenumbers_cm-1": "41i 34 52 60 72 83 91 96 98 113 120 129 138 147 167 189 208 222", "to_the_nearest_spectators_Å": ["Br6–H(l) 2.52", "Br2–H(l) 2.56", "Br6–H(l) 3.18"], "structure_Å": "W1 0.00 0.00 1.53; Br2 -0.46 -2.49 1.29; Br3 2.37 -0.89 2.35; Br4 -2.94 0.49 1.21; Br5 -0.80 -0.25 3.93; Br6 1.01 2.23 2.24; W(s) 0.20 -1.73 -1.20; Si(s) -0.69 0.85 -0.65; Si(s) 1.96 -0.02 -0.01; Si(s) -2.46 -2.61 -0.71; W(s) -3.00 1.59 -1.35; H(l) -1.04 3.68 2.50; H(l) -1.33 -4.88 1.56; H(l) 4.18 2.01 2.13"}}, "notes": ["In RPBE the reactant lies above the free molecule at this structure, so barriers and rates from that state mean little there."], "doubts": ["The barrier to getting through the layer from the gas has no estimate here, and may be what limits this step.", "Some of these results are doubtful; see the notes after them."], "notes_on_the_results": {"doubts": ["WBr5*, with the layer, moves an atom of the slab by about 1.52 Å, so it doesn't simply lie on the face as that was cut.", "The top, with the layer, moves an atom of the slab by about 1.56 Å, so it doesn't simply lie on the face as that was cut."]}, "run_times": ["a search for a fragment's layers with the learned potential PET-MAD (156 atoms): 7,983 s on 16 vCPUs (AMD EPYC).", "anneals by molecular dynamics, and relaxations with a learned potential, and not DFT (108 atoms): 103 s on one shared H100.", "relaxations with a learned potential, and not DFT (108 atoms): 1 s on one shared H100.", "rev-vdW-DF2 relaxation of a slab in our DFT code, 2 runs (108 atoms): 119 to 351 s each on 16 vCPUs (AMD EPYC, Intel Xeon).", "rev-vdW-DF2 single point on a slab in our DFT code, with a search for lower electronic states, 2 runs (108 atoms): 27 to 310 s each on 16 vCPUs (AMD EPYC).", "a search for a fragment's poses with the learned potential PET-MAD (90 atoms): 1,563 s on 16 vCPUs (Intel Xeon).", "a search for a step's saddles with the learned potential PET-MAD, 2 runs (90 to 114 atoms): 1,406 to 3,873 s each on 16 vCPUs (AMD EPYC, Intel Xeon).", "a search for a fragment's poses among spectators with the learned potential PET-MAD (114 atoms): 2,429 s on 16 vCPUs (Intel Xeon).", "rev-vdW-DF2 search for a saddle and its ends in our DFT code, with the learned potential PET-MAD choosing the steps (114 atoms): 2,623 s on 16 vCPUs (Intel Xeon).", "r²SCAN+rVV10 single point on a slab in our DFT code, with a search for lower electronic states (108 atoms): 169 s on 16 vCPUs (AMD EPYC).", "optB88-vdW single point on a slab in our DFT code, with a search for lower electronic states (108 atoms): 63 s on 16 vCPUs (AMD EPYC).", "RPBE single point on a slab in our DFT code, with a search for lower electronic states (108 atoms): 45 s on 16 vCPUs (AMD EPYC).", "rev-vdW-DF2 single point on a slab in our DFT code, with a search for lower electronic states (114 atoms): 172 s on 32 vCPUs (AMD EPYC).", "r²SCAN+rVV10 single point on a slab in our DFT code, with a search for lower electronic states (114 atoms): 542 s on 32 vCPUs (AMD EPYC).", "optB88-vdW single point on a slab in our DFT code, with a search for lower electronic states (114 atoms): 111 s on 32 vCPUs (AMD EPYC).", "RPBE single point on a slab in our DFT code, with a search for lower electronic states (114 atoms): 98 s on 32 vCPUs (AMD EPYC).", "rev-vdW-DF2 force constants of an adsorbate by finite differences in our DFT code (114 atoms): 2,639 s on 16 vCPUs (Intel Xeon)."]}